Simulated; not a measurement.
{"formula": "Ag2InGeSe4", "space_group": "Pmn2_1", "property": "plasma frequency and Fermi velocity", "method": {"name": "r²SCAN+rVV10", "program": "The DFT code and BoltzTraP2 26.3.1", "known_error": "In our tests on 28 metals, its plasma frequencies missed the measured ones by 13% in the median and were mostly too high, most of all in the magnets Fe and FeSn, at 1.7 and 2.6 times the measured."}, "notes": ["BoltzTraP2 interpolated the bands from 240 irreducible k-points. The sums over the Fermi surface are at 300 K, without spin–orbit coupling. The plasma frequency is Drude's, unscreened. All electrons are taken to have one mean free path λ, which isn't calculated. Correlations that make electrons heavier are left out."], "caution": "Some of these results are doubtful; see the notes after them.", "values": {"plasma_frequency_eV": 2.78, "rms_fermi_velocity_1e5_m_per_s": 7.02, "resistivity_times_mean_free_path_1e-16_ohm_m2": 45.0, "lowest_plasma_frequency_eV": 0.43, "highest_plasma_frequency_eV": 4.72, "resistivity_times_mean_free_path_along_best_axis_1e-16_ohm_m2": 15.6, "resistivity_times_mean_free_path_along_worst_axis_1e-16_ohm_m2": null}, "structure": {"cell": {"a": 8.957, "b": 7.06, "c": 6.717}, "sites": [["Ag", "4b", 0.2518, 0.188, 0], ["In", "2a", 0, 0.6645, 0.0144], ["Ge", "2a", 0, 0.3199, 0.5145], ["Se", "2a", 0, 0.3161, 0.1496], ["Se", "2a", 0, 0.6491, 0.6187], ["Se", "4b", 0.2437, 0.1775, 0.6085]], "relaxed_in": "r²SCAN+rVV10", "starting_structure": "a calculated one from the Alexandria database"}, "ground_state": {"method": "r²SCAN+rVV10", "program": "dft", "energy_above_hull_meV_per_atom": 96, "magnetic_order": "none"}, "notes_on_the_results": {"notes": ["The plasma frequency is 4.72 eV along a, 0.85 along b and 0.43 along c, with a root mean square of 2.78. On their own k-mesh, these sums have 0.16 states per eV and atom at the Fermi level.", "The resistivity times λ is 15.6 × 10⁻¹⁶ Ω m² along a, 477 along b and 1900 along c, with a harmonic mean of 45.0. A product of over 999 isn't given as a value, since it is only rough, and the k-mesh's noise can make it far too low.", "Its free electrons move almost only along one direction. Such a metal often opens a gap by a Peierls distortion, which needs a larger cell or less symmetry than the relaxation allows."]}, "run_times": {"this_property": ["r²SCAN+rVV10 single point with band energies, 5 runs (16 atoms, 120 k-points): from 24 s (bands at 45 k-points) to 79 s (bands at 320 k-points) on 16 vCPUs (AMD EPYC), summing to 4.6 min.", "BoltzTraP2, band interpolation and Boltzmann transport, 3 runs (16 atoms, 2 bands): from 2 s (45 irreducible k-points) to 3 s (240 irreducible k-points) on 4 vCPUs (AMD EPYC), summing to 7 s.", "Together these used 74 vCPU-minutes."]}}